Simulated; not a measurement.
{"formula": "Sr5NbN4F2", "space_group": "Amm2", "property": "phonon spectrum", "method": {"name": "harmonic phonons by finite displacements in r²SCAN", "program": "Our DFT code for the forces and phonopy 4.13 for the interpolation, with our own scripts for the force constants and sums", "known_error": "In our tests of r²SCAN, 11 of 136 crystals with a measured structure had an imaginary mode, and in 7 crystals whose lowest mode was at 20i to 73i cm⁻¹, VASP's lay within 9 cm⁻¹ of it."}, "notes": ["The force constants are from frozen waves at 6 distinct wavevectors, on a superlattice that is at least 11 Å across.", "The zone's boundary is listed only where a wave doubles the cell.", "The dispersion's lines are in the reciprocal axes of the conventional cell, and run from Γ up to the wave that doubles the primitive cell. A point with * is interpolated, which is least sure for the lowest branches, and can make a real mode imaginary. Without the LO–TO splitting, its longitudinal modes may be too low at ζ = 0, and any interpolated point is less sure.", "A negative frequency is an imaginary one.", "Wavevectors q are in the reciprocal axes of the conventional cell. After ≡ comes the shortest equivalent one.", "The remaining notes are on the crystal's structure and ground state.", "r²SCAN can choose the wrong magnetic order, or give one to a crystal that really has none."], "caution": "Some of these results are doubtful; see the notes after them.", "values": {"has_imaginary_modes": true, "most_imaginary_frequency_cm-1": -62, "most_imaginary_at": "q = (1/2, 0, 1) ≡ (1/2, 1, 0)", "highest_frequency_cm-1": 768, "optical_frequencies_at_gamma_cm-1": [72, 82, 94, 111, 118, 118, 128, 138, 146, 155, 156, 163, 179, 181, 187, 188, 200, 214, 218, 231, 231, 234, 317, 326, 355, 377, 377, 385, 461, 576, 596, 607, 758], "frequencies_at_zone_boundary_cm-1": {"q = (1/2, 0, 1) ≡ (1/2, 1, 0)": [-62, 58, 64, 74, 77, 91, 98, 103, 109, 121, 132, 134, 145, 170, 174, 177, 179, 186, 205, 205, 214, 220, 227, 234, 248, 273, 318, 356, 399, 402, 432, 442, 590, 632, 635, 768], "q = (0, 0, 1) ≡ (0, 1, 0)": [-44, 23, 68, 71, 71, 89, 90, 91, 94, 116, 130, 138, 150, 160, 163, 167, 198, 202, 205, 207, 219, 223, 224, 232, 246, 274, 303, 357, 382, 425, 431, 469, 596, 605, 638, 768], "q = (0, 1/2, 1/2)": [-18, 66, 76, 79, 81, 84, 91, 107, 114, 124, 127, 144, 151, 154, 162, 179, 185, 195, 200, 208, 216, 216, 225, 232, 272, 279, 310, 360, 372, 393, 415, 469, 598, 598, 648, 766], "q = (1/2, 0, 0)": [46, 56, 58, 59, 86, 100, 115, 124, 126, 134, 137, 151, 155, 163, 163, 167, 175, 181, 183, 205, 216, 219, 230, 234, 253, 316, 356, 364, 376, 384, 394, 444, 576, 589, 666, 759], "q = (1/2, 1/2, 1/2)": [48, 62, 76, 82, 93, 103, 110, 116, 117, 123, 133, 133, 146, 151, 172, 177, 180, 189, 192, 201, 211, 225, 227, 229, 269, 287, 323, 362, 368, 413, 429, 439, 598, 622, 623, 763]}, "dispersion_cm-1": {"(ζ, 0, 0)": {"ζ = 0": [0, 0, 0, 72, 82, 94, 111, 118, 118, 128, 138, 146, 155, 156, 163, 179, 181, 187, 188, 200, 214, 218, 231, 231, 234, 317, 326, 355, 377, 377, 385, 461, 577, 596, 607, 758], "ζ = 1/24*": [-1, 5, 11, 72, 82, 93, 111, 117, 120, 128, 138, 146, 155, 156, 163, 179, 181, 187, 188, 200, 214, 217, 231, 232, 234, 317, 326, 355, 377, 377, 385, 460, 577, 595, 609, 759], "ζ = 1/4*": [25, 29, 55, 77, 79, 85, 115, 118, 131, 136, 139, 142, 155, 159, 163, 169, 178, 184, 185, 208, 216, 217, 231, 234, 242, 316, 344, 356, 377, 385, 385, 453, 577, 590, 638, 760], "ζ = 1/2": [46, 56, 58, 59, 86, 100, 115, 124, 126, 134, 137, 151, 155, 163, 163, 167, 175, 181, 183, 205, 216, 219, 230, 234, 253, 316, 356, 364, 376, 384, 394, 444, 576, 589, 666, 759]}, "(0, ζ, 0)": {"ζ = 0": [0, 0, 0, 72, 82, 94, 111, 118, 118, 128, 138, 146, 155, 156, 163, 179, 181, 187, 188, 200, 214, 218, 231, 231, 234, 317, 326, 355, 377, 377, 385, 461, 577, 596, 607, 758], "ζ = 1/2*": [38, 46, 61, 72, 75, 83, 85, 108, 112, 122, 124, 134, 148, 160, 163, 172, 198, 198, 201, 211, 213, 214, 228, 235, 240, 293, 309, 359, 373, 403, 412, 464, 596, 602, 611, 766], "ζ = 1": [-44, 23, 68, 71, 71, 89, 90, 91, 94, 116, 130, 138, 150, 160, 163, 167, 198, 202, 205, 207, 219, 223, 224, 232, 246, 274, 303, 357, 382, 425, 431, 469, 596, 605, 638, 768]}, "(0, 0, ζ)": {"ζ = 0": [0, 0, 0, 72, 82, 94, 111, 118, 118, 128, 138, 146, 155, 156, 163, 179, 181, 187, 188, 200, 214, 218, 231, 231, 234, 317, 326, 355, 377, 377, 385, 461, 577, 596, 607, 758], "ζ = 1/2*": [-17, 39, 61, 82, 83, 88, 97, 117, 124, 127, 136, 136, 136, 150, 167, 178, 188, 194, 203, 207, 215, 216, 227, 232, 265, 278, 306, 366, 389, 395, 400, 469, 598, 612, 637, 764], "ζ = 1": [-44, 23, 68, 71, 71, 89, 90, 91, 94, 116, 130, 138, 150, 160, 163, 167, 198, 202, 205, 207, 219, 223, 224, 232, 246, 274, 303, 357, 382, 425, 431, 469, 596, 605, 638, 768]}}, "density_of_states": {"bin_width_cm-1": 40, "percent_of_modes": [2, 9, 13, 15, 12, 15, 5, 3, 2, 6, 4, 2, 0, 0, 3, 5, 0, 0, 0, 3], "percent_imaginary": 0.9}, "mean_frequency_cm-1": null, "zero_point_energy_meV_per_atom": null, "vibrational_entropy_J_per_K_mol_atoms": null, "isochoric_heat_capacity_J_per_K_mol_atoms": null}, "structure": {"cell": {"a": 7.379, "b": 10.075, "c": 6.094}, "sites": [["Sr", "2a", 0, 0, 0], ["Sr", "8f", 0.2716, 0.1768, 0.4974], ["Nb", "2b", 0.5, 0, 0.0069], ["N", "4c", 0.2867, 0, 0.1982], ["N", "4e", 0.5, 0.1602, 0.8193], ["F", "4d", 0, 0.2267, 0.7985]], "relaxed_in": "r²SCAN", "starting_structure": "a calculated one from the Alexandria database"}, "ground_state": {"method": "r²SCAN", "program": "our DFT code", "energy_above_hull_meV_per_atom": 74, "magnetic_order": "ferromagnetic", "kind_of_order_is_decided_in_this_method": false}, "notes_on_the_results": {"notes": ["With so small a gap the electrons are smeared by 0.15 eV, as a metal's are, which can put some of them across it.", "The band gap in r²SCAN is too small for Born charges, so the LO–TO splitting is left out near Γ, and the top of each band of modes may be too low. So may the highest frequency, and any gap between the bands may be too wide or not be real.", "There are imaginary modes at 3 of the 6 wavevectors that were calculated. The lowest calculated mode is 62i cm⁻¹ at q = (1/2, 0, 1) ≡ (1/2, 1, 0). It has 68% of its kinetic energy on Sr, 16% on N and 16% on F. So the crystal would distort at 0 K, unless zero-point motion prevents it. Heat can make such a structure stable, which harmonic phonons can't show.", "The sums over the modes don't count as values, since they need every mode to be real. With every imaginary mode, which is 0.9% of all, taken as a real one of the same size, the sums over the zone give a mean frequency of 248 cm⁻¹, a zero-point energy of 46.1 meV per atom, and at 298 K an entropy of 28.8 and a heat capacity of 21.5 J/(K·mol of atoms). The lowest gap in the spectrum runs from 472 to 576 cm⁻¹.", "The forces are those of its calculated ferromagnetic order at 0 K.", "The remaining notes are on the crystal's structure and ground state.", "The magnetic order is undecided, since a rougher run with opposed spins, which are slight within the atomic spheres, ended near or below parallel spins and wasn't followed up.", "In r²SCAN, a gap as narrow as this crystal's is often half the real one, or less."]}, "run_times": {"this_property": ["Our DFT code, r²SCAN single point, 93 runs (spin-polarised): from 25 s (12 atoms, 360 k-points) to 5.1 min (24 atoms, 180 k-points) on 16 vCPUs, summing to 2.6 h.", "phonopy, phonon spectrum and thermal properties from given force constants (12 atoms): 2 s on 4 vCPUs (AMD EPYC).", "phonopy, phonon density of states from given force constants (12 atoms): 1 s on 4 vCPUs (AMD EPYC).", "phonopy, phonon dispersion from given force constants (12 atoms): 1 s on 4 vCPUs (AMD EPYC).", "Together these used 41 vCPU-hours."]}}